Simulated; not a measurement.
{"formula": "YPt2Ag", "space_group": "I4/mmm", "property": "plasma frequency and Fermi velocity", "method": {"name": "r²SCAN", "program": "The DFT code and BoltzTraP2 26.3.1", "known_error": "In our tests on 28 metals, its plasma frequencies missed the measured ones by 13% in the median and were mostly too high, most of all in the magnets Fe and FeSn, at 1.7 and 2.6 times the measured."}, "notes": ["BoltzTraP2 interpolated the bands from 278 irreducible k-points. The sums over the Fermi surface are at 300 K, without spin–orbit coupling. The plasma frequency is Drude's, unscreened. All electrons are taken to have one mean free path λ, which isn't calculated. Correlations that make electrons heavier are left out."], "structure": {"cell": {"a": 4.249, "c": 8.028}, "sites": [["Y", "2a", 0, 0, 0], ["Pt", "4d", 0, 0.5, 0.25], ["Ag", "2b", 0, 0, 0.5]], "relaxed_in": "r²SCAN", "starting_structure": "a calculated one from the Alexandria database"}, "values": {"plasma_frequency_eV": 4.95, "rms_fermi_velocity_1e5_m_per_s": 7.7, "resistivity_times_mean_free_path_1e-16_ohm_m2": 16.6, "lowest_plasma_frequency_eV": 4.84, "highest_plasma_frequency_eV": 5.0, "resistivity_times_mean_free_path_along_best_axis_1e-16_ohm_m2": 15.9, "resistivity_times_mean_free_path_along_worst_axis_1e-16_ohm_m2": 16.9}, "ground_state": {"method": "r²SCAN", "program": "dft", "energy_above_hull_meV_per_atom": 96, "magnetic_order": "none"}, "notes_on_the_results": {"notes": ["The plasma frequency is 5.00 eV in the ab plane and 4.84 along c, with a root mean square of 4.95. On their own k-mesh, these sums have 0.29 states per eV and atom at the Fermi level.", "The resistivity times λ is 16.9 × 10⁻¹⁶ Ω m² in the ab plane and 15.9 along c, with a harmonic mean of 16.6."]}, "run_times": {"this_property": ["r²SCAN single point with band energies, 3 runs (4 atoms, 600 k-points): from 11 s (bands at 100 k-points) to 20 s (bands at 320 k-points) on 4 vCPUs (Intel Xeon), summing to 47 s.", "BoltzTraP2, band interpolation and Boltzmann transport, 2 runs (4 atoms, 3 bands): 6 s (100 irreducible k-points) and 6 s (278 irreducible k-points) on 4 vCPUs (AMD EPYC).", "Together these used 3.9 vCPU-minutes."]}}